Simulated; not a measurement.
{"formula": "MnFeIr4Ga2", "space_group": "P4/mmm", "property": "plasma frequency and Fermi velocity", "method": {"name": "r²SCAN", "program": "The DFT code and BoltzTraP2 26.3.1", "known_error": "In our tests on 28 metals, its plasma frequencies missed the measured ones by 13% in the median and were mostly too high, most of all in the magnets Fe and FeSn, at 1.7 and 2.6 times the measured."}, "notes": ["BoltzTraP2 interpolated the bands from 180 irreducible k-points. The sums over the Fermi surface are at 300 K, without spin–orbit coupling. The plasma frequency is Drude's, unscreened. All electrons are taken to have one mean free path λ, which isn't calculated. Correlations that make electrons heavier are left out.", "These are the figures of the magnetic order that is given, and can change much with that order.", "The remaining notes are on the crystal's structure and ground state.", "r²SCAN can give a metal moments that are too large, or that the real one lacks, and can choose the wrong order."], "structure": {"cell": {"a": 4.271, "c": 6.044}, "sites": [["Mn", "1a", 0, 0, 0], ["Fe", "1d", 0.5, 0.5, 0.5], ["Ir", "4i", 0, 0.5, 0.254], ["Ga", "1b", 0, 0, 0.5], ["Ga", "1c", 0.5, 0.5, 0]], "relaxed_in": "r²SCAN", "starting_structure": "a calculated one from the Open Quantum Materials Database"}, "values": {"plasma_frequency_eV": 3.78, "rms_fermi_velocity_1e5_m_per_s": 6.18, "resistivity_times_mean_free_path_1e-16_ohm_m2": 24.9, "lowest_plasma_frequency_eV": 3.63, "highest_plasma_frequency_eV": 3.85, "resistivity_times_mean_free_path_along_best_axis_1e-16_ohm_m2": 24.0, "resistivity_times_mean_free_path_along_worst_axis_1e-16_ohm_m2": 26.8, "spin_polarisation_of_current_percent": 91}, "ground_state": {"method": "r²SCAN", "program": "dft", "energy_above_hull_meV_per_atom": 0, "magnetic_order": "ferromagnetic"}, "notes_on_the_results": {"notes": ["The plasma frequency is 3.85 eV in the ab plane and 3.63 along c, with a root mean square of 3.78.", "The resistivity times λ is 24.0 × 10⁻¹⁶ Ω m² in the ab plane and 26.8 along c, with a harmonic mean of 24.9.", "The mean plasma frequency is 3.69 eV for the majority spin and 0.79 eV for the minority spin, which add in squares. In these sums the two spins have 0.18 and 0.02 states per eV and atom, with root-mean-square velocities of 6.36 and 4.12 × 10⁵ m/s. With one relaxation time, the current's spin polarisation is 91%, in favour of the majority spin."]}, "run_times": {"this_property": ["r²SCAN single point with band energies, 3 runs (8 atoms, 768 k-points, spin-polarised): from 9 s (bands at 180 k-points) to 20 s (bands at 320 k-points) on 16 vCPUs (AMD EPYC), summing to 40 s.", "BoltzTraP2, band interpolation and Boltzmann transport, 2 runs (8 atoms, 12 bands): 16 s (75 irreducible k-points) and 16 s (180 irreducible k-points) on 4 vCPUs (AMD EPYC).", "Together these used 13 vCPU-minutes."]}}